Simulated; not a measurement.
{"formula": "Sr13Ca3", "space_group": "Amm2", "property": "electric field gradients and quadrupole couplings", "method": {"name": "r²SCAN", "program": "dft", "known_error": "In our tests on 74 crystals, 83 quadrupole couplings of various elements lay typically 10% from the measured ones, and within 25% four times in five, though small ones can be far off."}, "notes": ["The gradients are for atoms at rest. Vzz is the tensor's principal value of largest size. A coupling is the size of eQVzz/h, for the isotope's tabulated quadrupole moment Q (Stone, IAEA, INDC(NDS)-0833, 2021). A site's number counts its element's sites in the structure's order."], "caution": "Some of these results are doubtful; see the notes after them.", "structure": {"cell": {"a": 11.911, "b": 12.068, "c": 12.062}, "sites": [["Sr", "2a", 0, 0, 0.0001], ["Sr", "2a", 0, 0, 0.4933], ["Sr", "2b", 0.5, 0, 0.0002], ["Sr", "4c", 0.254, 0, 0.7445], ["Sr", "4d", 0, 0.2468, 0.2466], ["Sr", "4e", 0.5, 0.2454, 0.2473], ["Sr", "8f", 0.253, 0.248, 0.4965], ["Ca", "2b", 0.5, 0, 0.493], ["Ca", "4c", 0.2527, 0, 0.2489]], "relaxed_in": "r²SCAN", "starting_structure": "a calculated one from the Alexandria database"}, "values": {"sites": {"Sr1": {"Vzz_1e21_V_per_m2": 0.21, "asymmetry": 0.15, "isotope": "87Sr", "quadrupole_coupling_size_MHz": 1.58, "highest_NQR_line_MHz": 0.263}, "Sr2": {"Vzz_1e21_V_per_m2": -0.25, "asymmetry": 0.82, "isotope": "87Sr", "quadrupole_coupling_size_MHz": 1.81, "highest_NQR_line_MHz": 0.285}, "Sr3": {"Vzz_1e21_V_per_m2": 0.33, "asymmetry": 0.07, "isotope": "87Sr", "quadrupole_coupling_size_MHz": 2.43, "highest_NQR_line_MHz": 0.406}, "Sr4": {"Vzz_1e21_V_per_m2": -0.28, "asymmetry": 0.16, "isotope": "87Sr", "quadrupole_coupling_size_MHz": 2.05, "highest_NQR_line_MHz": 0.341}, "Sr5": {"Vzz_1e21_V_per_m2": 0.51, "asymmetry": 0.28, "isotope": "87Sr", "quadrupole_coupling_size_MHz": 3.74, "highest_NQR_line_MHz": 0.619}, "Sr6": {"Vzz_1e21_V_per_m2": -0.76, "asymmetry": 0.13, "isotope": "87Sr", "quadrupole_coupling_size_MHz": 5.58, "highest_NQR_line_MHz": 0.929}, "Sr7": {"Vzz_1e21_V_per_m2": -0.9, "asymmetry": 0.69, "isotope": "87Sr", "quadrupole_coupling_size_MHz": 6.65, "highest_NQR_line_MHz": 1.06}, "Ca1": {"Vzz_1e21_V_per_m2": 0.09, "asymmetry": 0.11, "Vzz_axis": "along b", "isotope": "43Ca", "quadrupole_coupling_size_MHz": 0.084, "highest_NQR_line_MHz": 0.018}, "Ca2": {"Vzz_1e21_V_per_m2": -0.06, "asymmetry": 0.0, "isotope": "43Ca", "quadrupole_coupling_size_MHz": 0.062, "highest_NQR_line_MHz": 0.013}}}, "ground_state": {"method": "r²SCAN", "program": "dft", "energy_above_hull_meV_per_atom": 16, "magnetic_order": "none", "kind_of_order_is_decided_in_this_method": false}, "notes_on_the_results": {"notes": ["At Ca1, a coarser mesh of k-points changes the gradient by 38%.", "At Ca2, a coarser mesh of k-points changes the gradient by 29%.", "At Sr1, Sr2, Sr3, Sr4, Sr5, Sr6 and Sr7, a coarser mesh of k-points may change the gradient by up to a quarter, or by 0.04 × 10²¹ V/m² where it is small.", "Where the asymmetry is near 1, Vzz's sign and axis say little.", "The remaining notes are on the crystal's structure and ground state.", "The crystal's relaxation moved far from the starting structure.", "No moments are counted, by the atomic spheres and the net moment, but the run that gives the ground state's energy is spin-polarised, which the real crystal may not be. Its spin density's absolute value adds up to 0.48 μB per atom. Other results here may be for a state without spin. A rougher run with a net moment of 2 μB held in the primitive cell lay 7.1 meV per atom lower, so a state with moments probably lies lower."]}, "run_times": {"this_property": ["r²SCAN single point with electric field gradients, 2 runs (16 atoms): 22 s (108 k-points) and 31 s (216 k-points) on 16 vCPUs (AMD EPYC)."]}}